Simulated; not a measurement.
{"formula": "Ti3AlC", "space_group": "Pm-3m", "property": "core-level binding energy in X-ray photoemission", "of": {"line": "C 1s"}, "method": {"name": "HSE06 without the valence electrons' spin–orbit coupling, with a core electron lifted to the Fermi level on one atom in a supercell of 40 atoms, and the valence electrons relaxed (ΔSCF)", "program": "dft", "known_error": "In our tests without moments, this calculation in HSE06 missed 25 measured lines of B to Ti by 0.45 eV on average, mostly on the low side."}, "notes": ["The energies are the calculation's own, with no measured line to set their scale. In the supercell, the DFT code's search for a lower state of the electrons was off. Satellites, vibrations and surfaces are left out."], "values": {"binding_energy_from_the_fermi_level_eV": 281.86, "counted_from": "the Fermi level"}, "structure": {"cell": {"a": 4.167}, "sites": [["Ti", "3c", 0, 0.5, 0.5], ["Al", "1a", 0, 0, 0], ["C", "1b", 0.5, 0.5, 0.5]], "relaxed_in": "r²SCAN", "starting_structure": "a calculated one from the Materials Project"}, "ground_state": {"method": "r²SCAN", "program": "dft", "energy_above_hull_meV_per_atom": 0, "magnetic_order": "none"}, "notes_on_the_results": {"notes": ["The same calculation in plain r²SCAN gives 282.00 eV. Part of that difference is the core's own, and alike in all of the element's crystals."]}, "run_times": {"this_property": ["HSE06 single point (5 atoms, 432 k-points): 14 s on 16 vCPUs (AMD EPYC).", "HSE06 ΔSCF core-level binding energy from a ground state and a spin-polarised core-hole run (40 atoms, 54 k-points): 11 min on 16 vCPUs (AMD EPYC).", "r²SCAN single point (5 atoms, 432 k-points): 1 s on 4 vCPUs (AMD EPYC).", "r²SCAN ΔSCF core-level binding energy from a ground state and a spin-polarised core-hole run (40 atoms, 54 k-points): 25 s on 16 vCPUs (AMD EPYC).", "Together these used 3.0 vCPU-hours."]}}